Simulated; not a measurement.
{"formula": "NaSb(SO4)2", "space_group": "C2/m", "property": "electric field gradients and quadrupole couplings", "method": {"name": "r²SCAN", "program": "dft", "known_error": "In our tests on 74 crystals, 83 quadrupole couplings of various elements lay typically 10% from the measured ones, and within 25% four times in five, though small ones can be far off."}, "notes": ["The gradients are for atoms at rest. Vzz is the tensor's principal value of largest size. A coupling is the size of eQVzz/h, for the isotope's tabulated quadrupole moment Q (Stone, IAEA, INDC(NDS)-0833, 2021). A site's number counts its element's sites in the structure's order.", "Spin–orbit coupling is left out, which can move the gradients at and beside Sb. In our tests it moved some heavy elements' by next to nothing, and Bi's in Bi₂Se₃ by over half.", "The remaining notes are on the crystal's structure and ground state.", "The gap in r²SCAN is typically 20 to 30% too narrow, by our tests.", "With spin–orbit coupling a gap in r²SCAN is usually too narrow, so it needn't be nearer the real one than the gap without."], "structure": {"cell": {"a": 8.294, "b": 5.401, "c": 7.469, "beta": 89.96}, "sites": [["Na", "2a", 0, 0, 0], ["Sb", "2c", 0, 0, 0.5], ["S", "4i", 0.3614, 0, 0.2605], ["O", "4i", 0.2619, 0, 0.1031], ["O", "4i", 0.2684, 0, 0.4323], ["O", "8j", 0.0323, 0.2748, 0.7363]], "relaxed_in": "r²SCAN", "starting_structure": "a calculated one, made by putting other elements into a structure from the Materials Project or the Crystallography Open Database and relaxing it with the learned potential PET-OMat"}, "values": {"sites": {"Na": {"Vzz_1e21_V_per_m2": -1.1, "asymmetry": 0.38, "isotope": "23Na", "quadrupole_coupling_size_MHz": 2.76, "highest_NQR_line_MHz": 1.41}, "Sb": {"Vzz_1e21_V_per_m2": 2.44, "asymmetry": 0.28, "Vzz_axis": "at 43° to its shortest bond (to O)", "isotope": "121Sb", "quadrupole_coupling_size_MHz": 32.0, "highest_NQR_line_MHz": 9.46}, "S": {"Vzz_1e21_V_per_m2": -3.08, "asymmetry": 0.14, "isotope": "33S", "quadrupole_coupling_size_MHz": 5.16, "highest_NQR_line_MHz": 2.59}, "O1": {"Vzz_1e21_V_per_m2": 12.7, "asymmetry": 0.13, "isotope": "17O", "quadrupole_coupling_size_MHz": 7.86, "highest_NQR_line_MHz": 2.35}, "O2": {"Vzz_1e21_V_per_m2": 14.4, "asymmetry": 0.26, "isotope": "17O", "quadrupole_coupling_size_MHz": 8.9, "highest_NQR_line_MHz": 2.63}, "O3": {"Vzz_1e21_V_per_m2": 14.0, "asymmetry": 0.3, "isotope": "17O", "quadrupole_coupling_size_MHz": 8.66, "highest_NQR_line_MHz": 2.55}}}, "ground_state": {"method": "r²SCAN", "program": "dft", "energy_above_hull_meV_per_atom": 33, "magnetic_order": "none"}, "notes_on_the_results": {"notes": ["By Löwdin's projections, Sb's p orbital along the axis of Vzz holds 0.46 electrons, and the two across it 0.48 each on average. These counts move charge from anions to cations, so they compare only between sites with like neighbours, and to about 0.03 electron. In our tests an imbalance of under 0.2 electron followed the gradient poorly."]}, "run_times": {"this_property": ["r²SCAN single point with electric field gradients (12 atoms, 240 k-points): 23 s on 4 vCPUs (Intel Xeon).", "r²SCAN single point (12 atoms, 240 k-points): 34 s on 4 vCPUs (Intel Xeon).", "Together these used 3.8 vCPU-minutes."]}}